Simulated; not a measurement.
{"formula": "Ba3Rh7In2", "space_group": "R-3m", "property": "electric field gradients and quadrupole couplings", "method": {"name": "r²SCAN", "program": "dft", "known_error": "In our tests on 74 crystals, 83 quadrupole couplings of various elements lay typically 10% from the measured ones, and within 25% four times in five, though small ones can be far off."}, "notes": ["The gradients are for atoms at rest. Vzz is the tensor's principal value of largest size. A coupling is the size of eQVzz/h, for the isotope's tabulated quadrupole moment Q (Stone, IAEA, INDC(NDS)-0833, 2021). A site's number counts its element's sites in the structure's order.", "Spin–orbit coupling is left out, which can move the gradients at and beside In. In our tests it moved some heavy elements' by next to nothing, and Bi's in Bi₂Se₃ by over half."], "values": {"sites": {"Ba1": {"Vzz_1e21_V_per_m2": 10.4, "asymmetry": 0.0, "isotope": "137Ba", "quadrupole_coupling_size_MHz": 59.5, "highest_NQR_line_MHz": 29.7}, "Ba2": {"Vzz_1e21_V_per_m2": 3.08, "asymmetry": 0.0, "isotope": "137Ba", "quadrupole_coupling_size_MHz": 17.5, "highest_NQR_line_MHz": 8.77}, "Rh1": {"Vzz_1e21_V_per_m2": -2.22, "asymmetry": 0.0}, "Rh2": {"Vzz_1e21_V_per_m2": -6.54, "asymmetry": 0.18}, "In": {"Vzz_1e21_V_per_m2": -19.7, "asymmetry": 0.0, "Vzz_axis": "along c", "isotope": "115In", "quadrupole_coupling_size_MHz": 368, "highest_NQR_line_MHz": 61.3}}}, "structure": {"cell": {"a": 5.762, "c": 25.458}, "sites": [["Ba", "3a", 0, 0, 0], ["Ba", "6c", 0, 0, 0.1385], ["Rh", "3b", 0, 0, 0.5], ["Rh", "18h", 0.1665, 0.8335, 0.4174], ["In", "6c", 0, 0, 0.334]], "relaxed_in": "r²SCAN", "starting_structure": "a calculated one from the Alexandria database"}, "ground_state": {"method": "r²SCAN", "program": "dft", "energy_above_hull_meV_per_atom": 0, "magnetic_order": "none"}, "notes_on_the_results": {"notes": ["By Löwdin's projections, In's p orbital along the axis of Vzz holds 0.82 electrons, and the two across it 0.59 each on average. These counts move charge from anions to cations, so they compare only between sites with like neighbours, and to about 0.03 electron. In our tests such counts followed large changes of a gradient, but not always those of about 10%.", "At Ba1, Ba2, Rh1 and Rh2, a coarser mesh of k-points may change the gradient by up to a quarter, or by 0.04 × 10²¹ V/m² where it is small."]}, "run_times": {"this_property": ["r²SCAN single point with electric field gradients (12 atoms, 864 k-points): 13 s on 16 vCPUs (AMD EPYC).", "r²SCAN single point with electric field gradients (12 atoms, 392 k-points): 20 s on 4 vCPUs (AMD EPYC).", "r²SCAN single point (12 atoms, 392 k-points): 31 s on 4 vCPUs (AMD EPYC).", "Together these used 6.9 vCPU-minutes."]}}